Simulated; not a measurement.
{"formula": "TiMnSi2", "space_group": "Pbam", "property": "surface energy and work function", "of": {"face": "(0 1 0)", "termination": "half a plane of Mn, with 2 Ti at 0.44 Å beneath it as cut"}, "method": {"name": "r²SCAN on a slab", "program": "dft", "known_error": "In our r²SCAN tests on four faces of Fe and Ni, work functions were 0.25 to 1.0 eV too low, and Fe's mean surface energy matched measurement; other magnets' are untested."}, "notes": ["The slab was started in the crystal's magnetic order, and no other was tried at the face.", "The surface stress is rough: in our test on one face of a metal, it went from 0.8 to 1.9 N/m with the mesh and the thickness.", "The moments are sizes, for each element's outermost atoms, however deep those lie. Each is within a sphere whose radius is about 0.4 of its atom's shortest bond, so a change in that bond at the face changes the value by that alone.", "The cut leaves half of one plane on each side, and a face that ends in a whole plane can have very different values.", "The slab is bare and stoichiometric. A learned potential (PET-OMat) chose its cut and starting positions, from which r²SCAN relaxed it. A reconstruction may have been missed, and no other thickness was tried.", "The remaining notes are on the crystal's structure and ground state.", "r²SCAN can give a metal moments that are too large, or that the real one lacks, and can choose the wrong order."], "structure": {"cell": {"a": 8.632, "b": 9.464, "c": 7.739}, "sites": [["Ti", "4g", 0.1683, 0.1802, 0], ["Ti", "8i", 0.1712, 0.4538, 0.2407], ["Mn", "4e", 0, 0, 0.2433], ["Mn", "8i", 0.0847, 0.7481, 0.2469], ["Si", "4g", 0.0385, 0.6198, 0], ["Si", "4g", 0.1292, 0.8972, 0], ["Si", "4h", 0.0411, 0.6232, 0.5], ["Si", "4h", 0.1223, 0.902, 0.5], ["Si", "8i", 0.1677, 0.1824, 0.3475]], "relaxed_in": "r²SCAN", "starting_structure": "a calculated one from the Materials Project", "slab": {"atoms": 96, "thickness_A": 18.9, "surface_cell": {"a": 7.74, "b": 8.63, "gamma": 90.0}}}, "values": {"surface_energy_J_per_m2": 2.07, "work_function_eV": 3.83, "tensile_surface_stress_averaged_over_directions_N_per_m": 1.2, "outer_atoms_move_out_from_slab_middle_A": {"Mn": 0.06}, "moment_within_spheres_of_topmost_atoms_μB": {"Mn": 3.69}, "their_moment_within_spheres_in_the_crystal_μB": {"Mn": 1.83}}, "ground_state": {"method": "r²SCAN", "program": "dft", "energy_above_hull_meV_per_atom": 0, "magnetic_order": "antiferromagnetic"}, "notes_on_the_results": {"notes": ["The cut breaks 21.0 Ti–Si (2.69 to 2.80 Å), 12.0 Ti–Mn (2.87 to 2.93 Å), 9.0 Mn–Si (2.39 to 2.43 Å), 9.0 Ti–Ti (3.08 to 3.16 Å), 3.0 Mn–Mn (2.49 Å) and 3.0 Si–Si (2.36 to 2.44 Å) bonds per nm², for the two new faces together.", "Another cut of this face gives 2.06 J/m², as the mean of its two sides."]}, "run_times": {"this_property": ["The learned potential PET-OMat, first guess at the structure, which DFT may not use (48 atoms): 16 s on 4 vCPUs (AMD EPYC).", "The learned potential PET-OMat, screening and relaxations of candidate slabs, 4 runs: from 65 s (at most 96 atoms, 1 face) to 4.8 min (at most 160 atoms, 6 faces) on 16 vCPUs (AMD EPYC), summing to 12 min.", "r²SCAN relaxation in a fixed cell, 4 runs (96 atoms, spin-polarised, cell with vacuum): from 7.0 min (15 k-points, 8 steps) to 12 min (25 k-points, 7 steps) on 16 vCPUs (AMD EPYC), summing to 38 min.", "r²SCAN single point, 7 runs (spin-polarised): from 2.5 min (48 atoms, 7×7×7 k-mesh) to 13 min (96 atoms, 49 k-points, cell with vacuum) on 16 vCPUs (AMD EPYC), summing to 48 min.", "Together these used 26 vCPU-hours.", "These runs were for 4 cuts of its faces together."]}}